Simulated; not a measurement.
{"formula": "SrLaBi2S6", "space_group": "P2_1/c", "property": "refractive index and optical absorption", "method": {"name": "r²SCAN with spin–orbit coupling, by independent particles, with the shift that would give HSE06's gap without the coupling, and without excitons, local fields or phonons", "program": "dft", "known_error": "In our tests it missed 15 measured gaps of compounds of Tl, Pb or Bi by 0.4 eV on average, mostly too low, and eight refractive indices were 4% too high."}, "notes": ["Each transition is smeared by 0.1 eV, which limits how well an onset is placed.", "Local fields, which are strong in a molecule or a molecular ion, would lower the index most along its bonds, and can halve the birefringence. r²SCAN misplaces the f levels of La, so the transitions from or to them are unreliable.", "The remaining notes are on the crystal's structure and ground state.", "Without spin–orbit coupling, the gap in r²SCAN+rVV10 of a compound of Pb, Bi or Po can be far wider than the real one, as it is in PbTe and Bi₂Te₃.", "With spin–orbit coupling a gap in r²SCAN+rVV10 is usually too narrow, so it needn't be nearer the real one than the gap without."], "caution": "Some of these results are doubtful; see the notes after them.", "values": {"refractive_index_at_long_wavelengths": 3.1, "electronic_permittivity": 9.58, "refractive_index_at_589_nm": 3.67, "refractive_index_at_589_nm_by_polarisation": {"along b": 3.31, "at 9° from c": 3.71, "nearly perpendicular to the bc plane": 3.96}, "birefringence_at_long_wavelengths": 0.364, "birefringence_at_589_nm": 0.648, "abbe_number": null, "onset_of_direct_absorption_at_1_per_μm_eV": 1.57, "onset_above_band_gap_eV": 0.53, "onset_of_direct_absorption_at_10_per_μm_eV": 2.22, "direct_absorption_at_589_nm_per_μm": 8.9, "efficiency_of_an_ideal_solar_cell_0.5_μm_thick_by_direct_absorption_percent": 17.3}, "structure": {"cell": {"a": 4.177, "b": 14.772, "c": 16.105, "beta": 92.93}, "sites": [["Sr", "4e", 0.2079, 0.2216, 0.328], ["La", "4e", 0.1857, 0.1254, 0.5914], ["Bi", "4e", 0.2531, 0.6284, 0.4704], ["Bi", "4e", 0.2805, 0.5158, 0.7009], ["S", "4e", 0.1561, 0.5428, 0.2008], ["S", "4e", 0.1864, 0.085, 0.9102], ["S", "4e", 0.2342, 0.1749, 0.1331], ["S", "4e", 0.2866, 0.7093, 0.0288], ["S", "4e", 0.2997, 0.6717, 0.7779], ["S", "4e", 0.3431, 0.0118, 0.4473]], "relaxed_in": "r²SCAN+rVV10", "starting_structure": "a guess, made by putting other elements into another crystal's structure, and relaxing or resizing it with learned potentials"}, "ground_state": {"method": "r²SCAN+rVV10", "program": "dft", "energy_above_hull_meV_per_atom": 0, "magnetic_order": "none"}, "notes_on_the_results": {"notes": ["Every transition is moved up by 0.33 eV, which without the coupling would make the least direct gap 1.91 eV, as in HSE06. The coupling narrows r²SCAN's least direct gap by 0.33 eV, to 1.24 eV, which the shift makes 1.57 eV. It narrows r²SCAN's band gap by 0.30 eV, and the same change turns the 1.34 eV in HSE06 into 1.04 eV.", "The absorption at 589 nm is rough: near that height above the edge, a sum on this k-mesh without the coupling is up to 30% off the converged absorption. The absorption that is given below without the coupling is the converged one.", "The polarisations' onsets lie close together: their spread, from where one reaches 1 per μm to where all do, is 0.05 eV.", "Up to 9 eV, the mean ε₂, smoothed by 0.1 eV, has a peak of 11 at 3.7 eV.", "Light of 589 nm lies above the direct gap, so the index there is the real part of a complex one, which we haven't tested and which can change fast with the wavelength. The mean index rises by 0.3508 from 656 to 486 nm, for an Abbe number of 7.6, which doesn't count, since the crystal absorbs at or near those wavelengths.", "Sunlight (AM1.5G) offers 46.1 mA/cm² above the band gap of 1.04 eV, of which a film 500 nm thick on a mirror, with no reflection at its front, absorbs 25.5 by direct transitions. With only the radiative loss of a perfect absorber with that gap, a film's efficiency would be 17.3%. With so indirect a gap a real film also absorbs with a phonon's help, as silicon does, and could be far more efficient.", "Without the coupling, by the same functional and shift, absorption would reach 1 per μm at 1.93 eV, which is 0.59 eV above its band gap of 1.34 eV; the spread between polarisations would be 0.26 eV; at 589 nm the absorption would be 2.8 per μm and the index 3.44; a film's efficiency would be 14.7%.", "The remaining notes are on the crystal's structure and ground state.", "The ground state's band edges weren't searched for again with spin–orbit coupling, so its gap with that may be too wide."]}, "run_times": {"this_property": ["r²SCAN single point (40 atoms, 10 k-points): 27 s on 4 vCPUs (AMD EPYC).", "r²SCAN single point (40 atoms, 40 k-points): 23 s on 16 vCPUs (AMD EPYC).", "r²SCAN single point with band energies, 3 runs (40 atoms, 10 k-points): from 26 s (bands at 25 k-points) to 34 s (bands at 24 k-points) on 16 vCPUs (AMD EPYC), summing to 88 s.", "HSE06 single point with band energies (40 atoms, 6 k-points, bands at 9 k-points): 51 s on 32 vCPUs (AMD EPYC).", "r²SCAN+SOC single point with band energies (40 atoms, 10 k-points, with a search for the band edges over many further k-points): 58 s on 16 vCPUs (AMD EPYC).", "r²SCAN+SOC single point with independent-particle optics (40 atoms, 12 k-points, 96-point k-mesh for the optics, 844 bands): 14 min on 16 vCPUs (AMD EPYC).", "r²SCAN single point with independent-particle optics, 2 runs (40 atoms, 422 bands): 83 s (16 k-points, 4-point k-mesh for the optics, k·p interpolation between the k-points) and 2.3 min (12 k-points, 96-point k-mesh for the optics) on 16 vCPUs (AMD EPYC).", "Together these used 6.0 vCPU-hours."]}}